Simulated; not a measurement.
{"formula": "In3AsTeSe2", "space_group": "Cm", "property": "refractive index and optical absorption", "method": {"name": "r²SCAN+rVV10 by independent particles, moved to HSE06's gap, without excitons, local fields, phonons or spin–orbit coupling", "program": "dft", "known_error": "In our tests on 54 crystals with direct gaps over 1.2 eV, it missed the refractive index measured below the gap by 3% on average, while Abbe numbers were about a quarter too high, and absorption near the edge was often only half the measured."}, "notes": ["If p, d or f levels of Te form a band edge, spin–orbit coupling mixes them, which can shrink the spread between polarisations.", "The onsets share the error of HSE06's gap. In our tests on 150 semiconductors to which it gave 1 to 4 eV, HSE06 missed the measured gap by 0.3 eV on average, and was up to about 1 eV too narrow in ionic ones.", "The remaining notes are on the crystal's structure and ground state.", "Without spin–orbit coupling, a narrow gap in r²SCAN+rVV10 of a compound of Sb, Te, Hg or Tl can be too wide as well as too narrow."], "caution": "Some of these results are doubtful; see the notes after them.", "structure": {"cell": {"a": 13.888, "b": 4.24, "c": 7.481, "beta": 99.71}, "sites": [["In", "2a", 0, 0, 0], ["In", "2a", 0.2327, 0, 0.7731], ["In", "2a", 0.4925, 0, 0.5147], ["As", "2a", 0.4253, 0, 0.8196], ["Te", "2a", 0.9032, 0, 0.3054], ["Se", "2a", 0.1843, 0, 0.0843], ["Se", "2a", 0.683, 0, 0.5559]], "relaxed_in": "r²SCAN+rVV10", "starting_structure": "a calculated one, made by putting other elements into a structure from the Materials Project or the Crystallography Open Database and relaxing it with the learned potential PET-OMat"}, "values": {"refractive_index_at_long_wavelengths": 2.85, "electronic_permittivity": 8.14, "refractive_index_at_589_nm": 3.25, "refractive_index_at_589_nm_by_polarisation": {"along b": 3.18, "at 25° from c": 3.23, "at 35° from a": 3.34}, "birefringence_at_long_wavelengths": 0.038, "birefringence_at_589_nm": 0.156, "abbe_number": null, "onset_of_direct_absorption_at_1_per_μm_eV": 1.39, "onset_above_band_gap_eV": 0.24, "onset_of_direct_absorption_at_10_per_μm_eV": 2.48, "direct_absorption_at_589_nm_per_μm": 5.5, "efficiency_of_an_ideal_solar_cell_0.5_μm_thick_by_direct_absorption_percent": 27.0}, "ground_state": {"method": "r²SCAN+rVV10", "program": "dft", "energy_above_hull_meV_per_atom": 22, "magnetic_order": "none"}, "notes_on_the_results": {"notes": ["Every transition is moved up by 0.42 eV, which makes the least direct gap 1.15 eV, as in HSE06. That is also its band gap.", "The transition across r²SCAN+rVV10's least direct gap, at Γ, is allowed: its Kane energy 2|p|²/m is 1.99 eV, as a mean over polarisations.", "Some polarisation reaches 1 per μm at 1.18 eV, and at 1.75 eV all of them do, a spread of 0.57 eV. The first polarisation lies along b and the last at 6° from a, 90° apart.", "Up to 8 eV, the mean ε₂, smoothed, has a peak of 12 at 5.3 eV.", "Light of 589 nm lies above the direct gap, so the index there is the real part of a complex one, which we haven't tested and which can change fast with the wavelength. The mean index rises by 0.2746 from 656 to 486 nm, for an Abbe number of 8.2, which doesn't count, since the crystal absorbs at or near those wavelengths.", "Sunlight (AM1.5G) offers 42.6 mA/cm² above the band gap of 1.15 eV, of which a film 500 nm thick on a mirror, with no reflection at its front, absorbs 34.6. With only the radiative loss of a perfect absorber with that gap, a film's efficiency would be 27.0%.", "Spin–orbit coupling, which is left out, narrows the least direct gap by 0.07 eV, and may move the onsets by as much."]}, "run_times": {"this_property": ["HSE06 single point with band energies (7 atoms, 80 k-points, bands at 3 k-points): 39 s on 16 vCPUs (AMD EPYC).", "r²SCAN+rVV10 single point with independent-particle optics, 2 runs (7 atoms, 160 k-points): 61 s (1 k-point for the optics, 12 empty bands) and 17 min (39 empty bands) on 4 vCPUs (AMD EPYC).", "Together these used 84 vCPU-minutes."]}}